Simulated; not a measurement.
{"formula": "C16H8Br2N2", "space_group": "Cc", "property": "spin–orbit splittings at the band edges", "method": {"name": "r²SCAN with spin–orbit coupling", "program": "dft", "known_error": "In our tests on 11 semiconductors with no atom heavier than tellurium, r²SCAN's split-off energies were typically 5% under the measured ones (in Carrier and Wei, arXiv:cond-mat/0403409), while its gaps are usually too narrow, and its spin splittings have had only one test against measurement (Sakano et al., arXiv:1205.3005)."}, "notes": ["The bands, and so the gap, were made self-consistent with spin–orbit coupling, with no atom moved.", "Coordinates of k are in the reciprocal axes of the conventional cell.", "The remaining notes are on the crystal's structure and ground state.", "In a crystal of molecules, the gap in r²SCAN+rVV10 was typically 35 to 45% narrower than by G₀W₀ in our tests."], "structure": {"cell": {"a": 13.665, "b": 11.855, "c": 8.393, "beta": 102.24}, "sites": [["C", "4a", 0, -0.0005, 0], ["C", "4a", 0.013, 0.3184, 0.9817], ["C", "4a", 0.0348, 0.1059, 0.974], ["C", "4a", 0.0747, 0.3603, 0.8917], ["C", "4a", 0.199, 0.2272, 0.2971], ["C", "4a", 0.2713, 0.2425, 0.1999], ["C", "4a", 0.285, 0.0366, 0.1627], ["C", "4a", 0.3032, 0.3512, 0.1741], ["C", "4a", 0.3117, 0.1489, 0.1325], ["C", "4a", 0.3644, 0.4186, 0.6008], ["C", "4a", 0.3754, 0.3703, 0.0815], ["C", "4a", 0.3819, 0.168, 0.0366], ["C", "4a", 0.4002, 0.3121, 0.5777], ["C", "4a", 0.4127, 0.2762, 0.0115], ["C", "4a", 0.4126, 0.4844, 0.06], ["C", "4a", 0.4847, 0.297, 0.5091], ["H", "4a", 0.043, 0.0723, 0.4741], ["H", "4a", 0.1021, 0.1123, 0.9265], ["H", "4a", 0.2723, 0.4203, 0.232], ["H", "4a", 0.2971, 0.4252, 0.649], ["H", "4a", 0.3609, 0.2387, 0.6098], ["H", "4a", 0.4125, 0.0971, 0.9822], ["H", "4a", 0.4675, 0.287, 0.9367], ["H", "4a", 0.476, 0.1183, 0.542], ["N", "4a", 0.1392, 0.2165, 0.375], ["N", "4a", 0.267, 0.0567, 0.6862], ["Br", "4a", 0.0927, 0.4813, 0.382], ["Br", "4a", 0.1468, 0.2787, 0.764]], "relaxed_in": "r²SCAN+rVV10", "starting_structure": "a measured one from the Crystallography Open Database"}, "values": {"r²SCAN_gap_without_the_coupling_eV": 2.3, "r²SCAN_gap_with_the_coupling_eV": 2.29, "valence_top_at": "near k = (0, 0.67, 0)", "conduction_bottom_at": "near k = (0.46, 0.29, −0.37)", "valence_spin_splitting_meV": 8, "valence_spin_splitting_coefficient_α_eV_Å": "under 0.05", "conduction_spin_splitting_meV": 1}, "ground_state": {"method": "r²SCAN+rVV10", "program": "dft", "energy_above_hull_meV_per_atom": 397, "magnetic_order": "none"}, "notes_on_the_results": {"notes": ["Without the coupling, neither edge is a threefold level that lies clear of the other bands, so no split-off energy is given.", "Spins at the valence edge: the band's two branches lie 7.6 meV apart. The edge lies 0.177 Å⁻¹ from the zone-boundary point k = (1, 0, 0), where time reversal makes them meet, and 6.3 meV higher than the band there. Near that point they have no splitting that is linear in k, or one with a coefficient under 0.05 eV Å. The fit gives about 0.026, which is too small to be resolved here.", "Spins at the conduction edge: the band's two branches lie within 1 meV of each other. The edge lies 0.145 Å⁻¹ from the zone-boundary point k = (0.5, 0.5, −0.5), where time reversal makes them meet, and 4.8 meV lower than the band there. That is more than the splitting, so the edge has been moved by something else, and no linear coefficient describes it."]}, "run_times": {"this_property": ["r²SCAN single point, 2 runs (56 atoms): 10 s (18 k-points) and 13 s (60 k-points) on 16 vCPUs.", "r²SCAN single point with band energies, 4 runs (56 atoms, 18 k-points): from 20 s (bands at 8 k-points) to 47 s (bands at 46 k-points) on 16 vCPUs (Intel Xeon), summing to 2.1 min.", "r²SCAN+SOC single point with band energies (56 atoms, 18 k-points, with a search for the band edges over many further k-points): 5.3 min on 16 vCPUs (Intel Xeon).", "Together these used 2.1 vCPU-hours."]}}